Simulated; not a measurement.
{"formula": "LaYNi10", "space_group": "Pmmm", "property": "relaxed structure and formation energy", "method": {"name": "r²SCAN", "program": "dft", "known_error": "On magnetic metals in our tests, it missed measured formation enthalpies by 0.08 eV per atom and volumes by 2% on average. Its competing phases and elements may have used any of our builds. Put on one zero, their energies agreed within 0.13 meV per atom in nine of ten, but about one magnetic run in fifty ended in another state."}, "notes": ["A learned potential took the relaxation's first steps, and DFT finished it. No distortion of lower symmetry was looked for, except any that an order of spins or orbitals brings, so the crystal may be unstable against one.", "The hull is built from a list of measured and predicted phases of these elements, in the same method. Most of those were relaxed by a learned potential and then loosely by DFT, which in a few left the potential's cell as it was.", "In our tests the cohesive energies of 22 transition metals missed by 0.4 eV per atom on average, and a compound carries its elements' errors in proportion.", "The states at the Fermi level are averaged over about 0.1 eV.", "A label such as Ni1 counts that element's sites, in the structure's order.", "The formation energy is relative to double hcp La, hcp Y (ferromagnetic in r²SCAN, unlike the real metal; the moments lower that metal by about 40 meV per Y atom) and ferromagnetic fcc Ni.", "Our list of phases has no other structure of this formula, so none was compared.", "The relaxed crystal is itself among the listed phases, one from the Materials Project.", "r²SCAN can give a metal moments that are too large, or that the real one lacks, and can choose the wrong order."], "values": {"formation_energy_eV_per_atom": -0.262, "energy_above_hull_meV_per_atom": 2, "cohesive_energy_eV_per_atom": 4.81, "band_gap_eV": 0.0, "states_at_fermi_level_per_eV_per_atom": 0.7, "unenhanced_sommerfeld_coefficient_mJ_per_K2_per_mol_of_atoms": 1.65, "density_g_per_cm3": 8.28, "volume_Å3_per_atom": 13.62, "magnetic_order": "ferromagnetic", "kind_of_order_is_decided_in_this_method": true, "net_moment_μB_per_formula_unit": 3.62, "dimensions_of_bonding": 3, "is_polar": false, "nearest_neighbours_Å": {"Ni–Ni": 2.4, "Y–Ni": 2.8, "La–Ni": 2.85}, "neighbours": {"La": "18 Ni at 2.85 to 3.18 Å and 2 La at 3.92 Å", "Y": "18 Ni at 2.80 to 3.14 Å", "Ni1": "8 Ni (4 at 2.40 and 4 at 2.42 Å) and 4 Y at 3.14 Å [icosahedron]", "Ni2": "8 Ni (4 at 2.44 and 4 at 2.49 Å) and 4 La at 3.14 Å [icosahedron]", "Ni3": "9 Ni (6 at 2.40 to 2.42 and 3 at 2.78 to 2.83 Å), 2 Y at 2.82 Å and 1 La at 2.86 Å", "Ni4": "9 Ni (6 at 2.42 to 2.44 and 3 at 2.83 to 2.90 Å), 1 Y at 2.80 Å and 2 La at 2.85 Å", "Ni5": "8 Ni (1 at 2.41, 5 at 2.42 and 2 at 2.49 Å), 2 Y at 3.10 Å and 2 La at 3.18 Å [icosahedron]"}, "shortest_distances_of_other_pairs_Å": {"Y–Y": 3.92}, "lowest_mixture_of_other_formulas": [{"formula": "LaNi5", "space_group": "P6/mmm", "share_of_atoms": 0.5, "formation_energy_eV_per_atom": -0.235, "structure_is_from": "the Materials Project"}, {"formula": "YNi5", "space_group": "P6/mmm", "share_of_atoms": 0.5, "formation_energy_eV_per_atom": -0.292, "structure_is_from": "the Materials Project"}], "energy_above_that_mixture_meV_per_atom": 2}, "structure": {"cell": {"a": 3.924, "b": 4.9, "c": 8.498}, "sites": [["La", "1a", 0, 0, 0], ["Y", "1g", 0, 0.5, 0.5], ["Ni", "1d", 0.5, 0, 0.5], ["Ni", "1f", 0.5, 0.5, 0], ["Ni", "2q", 0, 0, 0.3367], ["Ni", "2r", 0, 0.5, 0.1707], ["Ni", "4v", 0.5, 0.2538, 0.2562]], "relaxed_in": "r²SCAN", "before_relaxation": {"source": "a calculated one from the Materials Project", "space_group": "Pmmm", "cell": {"a": 3.926, "b": 4.897, "c": 8.484}, "sites": [["La", "1a", 0, 0, 0], ["Y", "1g", 0, 0.5, 0.5], ["Ni", "1d", 0.5, 0, 0.5], ["Ni", "1f", 0.5, 0.5, 0], ["Ni", "2q", 0, 0, 0.3366], ["Ni", "2r", 0, 0.5, 0.1704], ["Ni", "4v", 0.5, 0.2534, 0.2557]]}}, "run_times": {"relaxation_and_ground_state": ["The learned potential PET-OMat, first guess at the structure, which DFT may not use (12 atoms): 7 s on 4 vCPUs (AMD EPYC).", "r²SCAN single point, 3 runs (12 atoms): from 19 s (60 k-points, spin-polarised) to 29 s (504 k-points) on 4 vCPUs (AMD EPYC), summing to 67 s.", "r²SCAN single point, 10 runs (12 atoms, spin-polarised): from 9 s (280 k-points, light settings) to 20 s (504 k-points) on 16 vCPUs (AMD EPYC), summing to 2.2 min.", "r²SCAN relaxation, 2 runs (12 atoms, 252 k-points): 18 s (8 steps) and 20 s (spin-polarised, 5 steps) on 16 vCPUs (AMD EPYC).", "r²SCAN single point with band energies (12 atoms, 504 k-points, bands at 244 k-points, spin-polarised): 31 s on 16 vCPUs (AMD EPYC).", "Together these used 58 vCPU-minutes."]}}